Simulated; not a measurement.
{"material": "amorphous Ge₄₀Si₂₇Se₃₃", "family": "infrared chalcogenide glasses", "design": {"base": "Se", "second": "Si", "second_percent": 27, "third": "Ge", "third_percent": 40, "fourth": null, "fourth_percent": 0}, "nominal_atomic_percent": {"Ge": 40.0, "Se": 33.0, "Si": 27.0}, "method": "One cell of this glass, which learned potentials quenched from the melt and DFT then relaxed. One cell's values scatter about the glass's. The melts were cooled under a load, which was chosen to bring six trial glasses near their measured densities. So fast a quench leaves more disorder than a real glass has, and the composition may really crystallise or unmix. VASP then calculated the cells in r²SCAN+rVV10 at one k-point, without spin. A cell counts as relaxed if no force is over 0.15 eV/Å. A learned potential proposes how the ions follow a strain or a field, and directions in which it slides are pinned. That can leave one cell's modulus a fifth too high. The moduli are Voigt's averages, an upper bound. Neighbours are counted within 0.4 Å of the sum of their covalent radii but not across four-membered rings, and their means are over the atoms. The mean bond length averages each kind of bond's median. The formation energy is from the elements' crystals and molecules, whose runs had their own cutoff and k-meshes, with no correction. The electrons' responses are plain r²SCAN's. The spectrum is of independent electrons on a finer mesh, with the empty bands raised by HSE06's shift. Tauc's line is fitted where α is 100,000 to 400,000 per cm. The index is at 1550 nm, from that spectrum alone. The index leaves out the defects' absorption, below the Tauc gap or under 0.25 eV in r²SCAN. A nearly gapless cell's index can be a fifth from the others'.", "check_against_measurements": {"summary": "Against measurements on chalcogenide films and glasses, this method's mean error, and its root-mean-square error in a change, were: density 3% low and 4% (32 cases, and 1 with no value); Young's modulus 14% low and 20% (32 cases); index 7% high and 11% (18 cases); dielectric constant κ 4% high and 24% (8 cases, and 2 with no value); Tauc gap 22% low and 29% (27 cases). Over amorphous materials of all sorts, they were 1% high and 2% for 50 bond lengths, and 1% high and 13% for 53 coordination numbers. Between like materials the Tauc gap did no better than predicting no change. There were too few cases to judge dielectric constant κ. No formation energy or thermal conductivity was compared.", "properties": {"density": {"bar": "met", "least_change_taken_as_resolved": "10%"}, "Young's modulus": {"bar": "missed, with an error in a change of 20%, against a bar of 13% and 44% for predicting no change", "least_change_taken_as_resolved": "22%"}, "refractive index": {"bar": "missed, with an error in a change of 11%, against a bar of 3.5% and 22% for predicting no change", "least_change_taken_as_resolved": "13%"}, "mean bond length": {"bar": "missed, with an error in a change of 2.7% among films, against a bar of 2% and 22% for predicting no change", "least_change_taken_as_resolved": "4%"}, "mean coordination number": {"bar": "missed, with an error in a change of 13% (15% among films), against a bar of 10% and 69% for predicting no change", "least_change_taken_as_resolved": "17%"}}, "failed": {"Tauc gap, between like materials": "an error in a change of 29%, against a bar of 9% and 24% for predicting no change"}}, "atoms_in_the_cell": {"Ge": 40, "Se": 33, "Si": 27}, "density_g_per_cm3": 4.293, "youngs_modulus_gpa": 57.405, "mean_coordination": 3.28, "mean_bond_length_angstrom": 2.406, "formation_energy_ev_per_atom": -0.048, "static_dielectric_constant": 17.042, "refractive_index": 3.743, "tauc_gap_ev": 0.867, "bulk_modulus_gpa": 38.214, "shear_modulus_gpa": 22.969, "electronic_dielectric_constant": 12.508, "hse06_gap_between_levels_at_gamma_ev": 0.812, "failures": [], "structure_from_the_learned_potential": {"cubic_cell_side_angstrom": 13.449, "positions_angstrom": {"Ge": [[8.247, 0.157, 9.946], [11.424, 2.982, 8.999], [4.611, 7.889, 1.631], [12.6, 4.954, 3.469], [6.268, 0.23, 11.427], [2.233, 0.33, 11.352], [8.611, 1.365, 4.192], [6.305, 10.01, 13.429], [8.948, 11.562, 8.799], [11.182, 8.353, 9.035], [3.743, 9.593, 0.055], [4.83, 3.52, 0.029], [12.736, 11.704, 13.262], [8.423, 11.518, 6.352], [3.35, 8.976, 4.478], [8.357, 5.799, 9.685], [4.455, 9.899, 11.185], [10.354, 4.57, 10.671], [11.664, 6.771, 10.965], [11.108, 12.674, 1.534], [12.335, 12.293, 10.85], [0.954, 5.209, 7.652], [9.172, 2.035, 8.703], [11.657, 1.215, 10.785], [8.682, 3.24, 12.092], [5.383, 12.348, 4.028], [7.109, 5.306, 1.891], [6.217, 2.773, 11.597], [5.411, 5.92, 0.247], [11.236, 10.832, 9.232], [11.074, 4.633, 1.406], [8.898, 13.356, 0.601], [5.588, 1.89, 1.74], [10.467, 7.058, 1.411], [8.809, 3.775, 1.056], [12.239, 7.889, 6.858], [6.74, 12.384, 0.077], [12.33, 4.171, 12.775], [9.524, 0.903, 11.904], [9.949, 10.58, 4.652]], "Se": [[1.305, 8.278, 9.674], [1.512, 12.838, 0.26], [12.135, 5.492, 7.09], [2.098, 10.977, 3.312], [1.577, 0.773, 4.236], [11.768, 12.076, 3.94], [2.623, 2.956, 12.796], [4.189, 7.209, 8.38], [1.298, 4.416, 2.382], [11.944, 1.448, 2.142], [9.803, 4.883, 5.038], [1.17, 11.681, 10.157], [7.285, 6.741, 11.772], [8.748, 10.765, 2.598], [4.685, 2.693, 3.776], [13.215, 9.366, 13.36], [1.188, 4.385, 9.865], [5.722, 10.239, 8.2], [1.954, 3.876, 5.951], [5.976, 1.048, 7.038], [1.235, 1.2, 8.178], [4.298, 12.457, 10.681], [4.859, 5.94, 5.019], [9.76, 9.906, 12.175], [12.185, 7.761, 3.065], [1.813, 6.621, 12.779], [1.048, 8.522, 6.054], [13.014, 1.841, 12.605], [11.948, 2.035, 5.904], [4.927, 3.763, 9.835], [2.632, 7.396, 2.831], [12.419, 11.654, 7.205], [2.877, 11.633, 6.917]], "Si": [[5.818, 6.237, 7.064], [0.819, 1.919, 6.053], [8.925, 6.996, 4.726], [3.047, 12.538, 4.816], [6.893, 9.176, 2.286], [7.615, 9.044, 11.674], [7.625, 9.687, 9.402], [5.077, 13.0, 1.723], [6.798, 9.774, 6.185], [11.032, 0.909, 4.143], [7.481, 2.783, 7.282], [3.209, 11.582, 1.288], [6.193, 4.384, 3.933], [1.138, 4.582, 0.139], [8.003, 3.486, 5.135], [6.594, 4.556, 8.512], [7.648, 7.647, 6.558], [8.048, 1.707, 1.914], [8.267, 7.274, 2.49], [5.615, 9.946, 4.137], [0.608, 6.392, 10.832], [11.221, 8.249, 12.864], [10.86, 8.309, 4.892], [8.843, 7.867, 8.548], [0.962, 12.4, 7.956], [7.131, 13.34, 5.403], [2.018, 7.32, 7.728]]}}, "structure_relaxed_by_dft": {"cubic_cell_side_angstrom": 13.435, "positions_angstrom": {"Ge": [[8.205, 0.259, 9.776], [11.373, 2.945, 8.887], [4.408, 7.872, 1.8], [12.572, 4.913, 3.582], [6.315, 0.203, 11.374], [1.868, 0.889, 11.636], [8.628, 1.377, 4.248], [6.338, 9.937, 0.058], [8.82, 11.53, 8.841], [11.146, 8.353, 9.023], [3.747, 9.578, 0.062], [4.982, 3.529, 0.07], [12.722, 11.674, 13.163], [8.302, 11.474, 6.403], [3.29, 8.996, 4.459], [8.279, 5.787, 9.594], [4.636, 10.281, 11.258], [10.224, 4.556, 10.449], [11.572, 6.69, 10.911], [11.155, 12.729, 1.421], [12.344, 12.227, 10.731], [0.951, 5.187, 7.739], [9.491, 1.46, 7.983], [11.677, 1.155, 10.616], [8.754, 3.254, 12.057], [5.386, 12.324, 4.021], [7.115, 5.289, 1.83], [6.313, 2.723, 11.614], [5.38, 6.017, 0.215], [11.132, 10.82, 9.16], [11.167, 4.607, 1.411], [8.954, 13.357, 0.506], [5.655, 1.837, 1.728], [10.494, 7.034, 1.383], [8.874, 3.751, 1.054], [12.18, 7.834, 6.861], [6.813, 12.323, 0.031], [12.362, 4.147, 12.678], [9.54, 0.916, 11.751], [9.936, 10.598, 4.75]], "Se": [[1.294, 8.202, 9.851], [1.41, 12.893, 0.405], [12.113, 5.43, 7.169], [2.091, 10.995, 3.278], [1.588, 0.794, 4.207], [11.727, 12.116, 3.874], [2.712, 3.0, 12.824], [4.163, 7.054, 8.41], [1.289, 4.293, 2.54], [11.891, 1.511, 2.122], [9.79, 4.891, 5.003], [1.194, 11.673, 10.06], [7.564, 6.656, 11.844], [8.885, 10.82, 2.594], [4.745, 2.607, 3.79], [13.195, 9.337, 13.26], [1.216, 4.323, 9.931], [5.616, 10.141, 8.204], [2.088, 3.936, 6.057], [5.933, 1.126, 7.019], [1.32, 1.19, 8.115], [4.153, 12.703, 10.903], [4.839, 5.942, 4.912], [9.704, 9.926, 12.135], [12.162, 7.826, 3.065], [1.66, 6.552, 12.949], [0.984, 8.532, 6.196], [12.954, 1.726, 12.584], [12.057, 2.287, 5.73], [4.937, 3.77, 9.928], [2.385, 7.398, 2.91], [12.276, 11.85, 7.194], [2.854, 11.62, 6.857]], "Si": [[5.761, 6.126, 7.0], [0.921, 1.984, 6.031], [8.913, 6.996, 4.711], [3.048, 12.548, 4.783], [7.139, 9.311, 2.361], [7.584, 8.956, 11.673], [7.539, 9.601, 9.39], [5.125, 12.942, 1.677], [6.704, 9.677, 6.147], [11.039, 0.947, 4.158], [7.596, 2.746, 7.358], [3.194, 11.608, 1.248], [6.21, 4.357, 3.9], [1.073, 4.464, 0.31], [7.964, 3.515, 5.197], [6.551, 4.486, 8.495], [7.587, 7.572, 6.532], [8.106, 1.663, 1.92], [8.294, 7.258, 2.466], [5.581, 9.89, 4.054], [0.543, 6.275, 10.946], [11.158, 8.24, 12.788], [10.846, 8.323, 4.89], [8.799, 7.83, 8.503], [0.931, 12.387, 7.92], [7.113, 13.352, 5.439], [1.973, 7.313, 7.86]]}}, "run_times": ["melt and quench on a learned NEP in LAMMPS, and an anneal on PET-MAD-S 1.6, 6 runs (100 atoms): 963 to 1,608 s each on 4 vCPUs (AMD EPYC).", "r²SCAN+rVV10 relaxation in VASP, 6 runs (100 atoms): 253 to 1,063 s each on 16 vCPUs (AMD EPYC, Intel Xeon).", "r²SCAN response to a field in VASP, 4 runs (100 atoms): 1,010 to 2,305 s each on 16 vCPUs (AMD EPYC, Intel Xeon).", "r²SCAN+rVV10 force constants in VASP, 4 runs (100 atoms): 399 to 435 s each on 16 vCPUs (AMD EPYC).", "r²SCAN+rVV10 elastic constants in VASP, 6 runs (100 atoms): 454 to 1,036 s each on 16 vCPUs (AMD EPYC, Intel Xeon).", "HSE06 levels in VASP, 4 runs (100 atoms): 91 to 171 s each on 16 vCPUs (AMD EPYC, Intel Xeon).", "r²SCAN optical spectrum in VASP, 4 runs (100 atoms): 275 to 347 s each on 16 vCPUs (AMD EPYC, Intel Xeon)."]}